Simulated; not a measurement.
{"formula": "BaZnP2O7", "space_group": "P-1", "property": "vacancy", "of": {"defect": "Zn vacancy", "charge": 0}, "method": {"name": "r²SCAN supercell, relaxed in a fixed cell", "program": "dft", "known_error": "In 25 pure metals the vacancy's energy was 0.3 eV from the measured one on average and up to 1.1 eV off, and five vacancies other than O's in compounds with a gap were 0.2 to 1.1 eV too low; no alloy or metallic compound was checked, and of magnetic compounds only two oxides, whose O vacancies were 0.3 and 0.9 eV too high."}, "notes": ["It is in a supercell of 88 atoms that repeats every 10.3 Å.", "In the compound the chemical potential of Zn is at most its element's, and wherever it is lower, the vacancy costs less by as much.", "Only the neutral defect was calculated, though in a crystal with a gap a charged one may cost less.", "The remaining notes are on the crystal's structure and ground state.", "The gap in r²SCAN is typically 20 to 30% too narrow, by our tests."], "caution": "Some of these results are doubtful; see the notes after them.", "values": {"formation_energy_with_its_atom_put_in_its_element_eV": 7.13, "the_same_with_no_atom_moved_eV": 7.78, "element_as": "hcp Zn (space group P6_3/mmc)", "change_of_net_moment_muB": 2.0}, "structure": {"cell": {"a": 5.311, "b": 7.357, "c": 7.595, "alpha": 102.57, "beta": 92.5, "gamma": 94.11}, "sites": [["Ba", "2i", 0.2018, 0.2765, 0.4317], ["Zn", "2i", 0.2007, 0.1119, 0.8946], ["P", "2i", 0.2972, 0.7689, 0.2855], ["P", "2i", 0.2949, 0.6887, 0.8998], ["O", "2i", 0.0677, 0.8857, 0.2974], ["O", "2i", 0.1112, 0.8447, 0.9061], ["O", "2i", 0.2153, 0.5218, 0.7534], ["O", "2i", 0.2702, 0.6275, 0.0901], ["O", "2i", 0.2951, 0.6521, 0.426], ["O", "2i", 0.4315, 0.2311, 0.1031], ["O", "2i", 0.4559, 0.1087, 0.7033]], "relaxed_in": "r²SCAN", "starting_structure": "a measured one from the Crystallography Open Database"}, "ground_state": {"method": "r²SCAN", "program": "dft", "energy_above_hull_meV_per_atom": 0, "magnetic_order": "none"}, "notes_on_the_results": {"notes": ["Relaxing moves the nearest atoms: 5 O by 0.14 to 0.31 Å outwards.", "The crystal's gap in r²SCAN is 5.26 eV, and the vacancy leaves 2.0 empty states about 0.2 eV above the valence band.", "Many real oxides, nitrides and halides trap a hole on one or two anions beside a cation's vacancy, and a functional without exact exchange tends to spread it. So such a vacancy's empty levels may lie much deeper in the gap, and nothing here shows that it is a shallow acceptor.", "A learned potential (PET-OMat) gave DFT its first guess, and found no other low minimum by pushing the atoms around this vacancy. From the undistorted crystal, DFT reached the same energy. Four further starting structures for DFT had a new bond between two of the vacancy's anions. Those gave no clearly lower form."]}, "run_times": {"this_property": ["The learned potential PET-OMat, relaxations of a supercell with a vacancy (87 atoms, 1 defect position): 2.2 min on 16 vCPUs (Intel Xeon).", "r²SCAN relaxation in a fixed cell, 13 runs (6 k-points): from 25 s (87 atoms, 7 steps) to 2.4 min (87 atoms, spin-polarised, 11 steps) on 16 vCPUs, summing to 17 min.", "r²SCAN single point, 27 runs: from 5 s (22 atoms, 72 k-points) to 2.2 min (87 atoms, 18 k-points, spin-polarised) on 16 vCPUs, summing to 28 min.", "r²SCAN single point (22 atoms, 24 k-points): 8 s on 4 vCPUs (AMD EPYC).", "Together these used 13 vCPU-hours.", "Its runs, timed or not, include those on the perfect crystal, but not any shared ones behind its element's energy."]}}